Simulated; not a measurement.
{"step": "Al(CH3CH(CH2)CH3)3F* → Al(CH3CH(CH2)CH3)3* + F*", "abbreviations": {"CH3CH(CH2)CH3": "isobutyl, C4H9"}, "face": "RuAl(110)", "about": "Part of a network of reactions for the thermal atomic layer deposition of RuAl on itself. The slab was cut from the crystal at rev-vdW-DF2's lattice (a = 2.993 Å), and is 6.3 Å thick, with its lowest 50% of atoms held and Al and Ru outermost. In rev-vdW-DF2 its surface energy is 42% above that of the lowest face that was tried, (100), at chemical potentials midway between those of the film's equilibria with its two neighbouring solids. In rev-vdW-DF2's tests of this slab with Cl, CO and an adatom, a finer k-mesh than the energies' moved an energy of adsorption by up to 0.007 eV (0.4%), a wider cell (where the site was the same) by 0.01 eV (0.6%), and more held layers by 0.05 eV (2.7%), where the percentages are of those energies' mean size. The clean slab has no moment in rev-vdW-DF2, but r²SCAN+rVV10 has a magnetic state that is 1 meV an atom lower, which isn't used.", "method": "Plane-wave PAW DFT in our DFT code. rev-vdW-DF2 made the structures and vibrations, from starts that learned potentials proposed, and r²SCAN+rVV10, optB88-vdW and RPBE are single points on those structures. optB88-vdW is close kin to rev-vdW-DF2, so their agreement shows little, and RPBE has no dispersion, so it binds large fragments too weakly. A star marks what is adsorbed. Each fragment is alone in its cell on a clean face, where a film that grows is crowded and rough. Energies are electronic, with no zero-point energy unless they say so. The slab is Al56Ru56, with its lowest 56 atoms held, in a cell of 1.77 nm² by 25 Å, with a dipole correction. Its k-mesh is 2×2 shifted for structures and 3×3 shifted for energies, which are extrapolated from a Gaussian smearing of 0.2 eV. Each energy had a search for lower electronic states. rev-vdW-DF2's also tested for a magnet, and the other methods have spin only where it found one. Wavenumbers are with the slab held still, so by the reduced mass the stretch of a bond to one of its atoms is too low, by up to about half where that atom is much the lighter. Reactants and products are each at their lowest found, and apart, from runs that aren't among those timed here. For a metal complex that any cycle doses, a whole silane, H2, O2, O3 and N2O, that is only among the forms in which it lands from the gas. Atoms count as bonded within 1.22 times the sum of their covalent radii plus 0.1 Å, and hollows of different stacking aren't told apart.", "search": "The learned potential PET-MAD began 18 scans and 40 guesses with the bonds half made, and refined the lowest, which it also tried at 24 other places. Another learned potential climbed from 32 copies of the lowest tops. DFT tried 2 of the lowest paths, and a lower one may exist. Moves between sites and conformers are taken to be faster than the step. One calculator jumped between all these structures, which is the likely cause of any warning on its trajectory's energy.", "known_errors": ["Against 15 barriers of small molecules on Ru, Rh, Ir and NiAl, derived from measurements (three are those of functionals that match molecular beams, one of them RPBE), the mean absolute error was 0.41 eV (46% of the mean size) in rev-vdW-DF2, 0.50 (55%) in r²SCAN+rVV10, 0.35 (39%) in optB88-vdW and 0.16 (18%) in RPBE. On average rev-vdW-DF2 put the 7 from the gas 0.56 eV (77%) too low, the 5 splittings on the surface 0.29 eV (31%) too low and the 3 recombinations 0.28 eV (22%) too high. In rev-vdW-DF2, 29 differences between them of over 0.2 eV (0.87 on average) were 58% off, and 86% had the right sign. So rev-vdW-DF2 missed our pass mark (0.2 eV and 25%, with differences under 50% off and 85% right in sign). RPBE met it. Trends between faces are barely tested. No measured case had a halogen, a precursor or a large ligand, or was on Mo or a silicide.", "In all 26 whole reactions that were checked against tabulated enthalpies (of metal halides, carbonyls and RuO₄), all four methods put the way from the gaseous precursor to the film too far uphill, by a mean 1.6 to 1.9 eV a molecule (47% to 57% of the mean size). Their spread doesn't show this error, and how it's shared among the steps is unknown.", "A random 162 steps were searched again on PET-MAD alone, about three times as hard and from another seed. In rev-vdW-DF2 its top was over 0.1 eV lower (about 14% of a typical barrier) in 24, and that much higher in 11. Only 10 of the lower ones were converged saddles that lead to the products, and those were at most 0.5 eV lower.", "As a test of the program alone, VASP made r²SCAN+rVV10 single points on the same structures for 1099 steps of smaller fragments without spin. Its barriers differed from our DFT code's by a mean 0.004 eV (0.6% of their mean size), and by at most 0.03."], "outcome": "The top is a saddle that was converged on DFT's forces, with a negative curvature along its mode. DFT relaxations from its two sides gave the structures before and after it. Those could stop at 0.05 eV/Å, so either may be a shelf and no true minimum.", "top_above_the_reactants_eV": {"rev-vdW-DF2": 0.5, "r²SCAN+rVV10": 0.39, "optB88-vdW": 0.71, "RPBE": 0.8, "range": "0.41 eV, 68% of their mean size (0.32 eV without RPBE)"}, "reaction_energy_eV": {"rev-vdW-DF2": -0.25, "r²SCAN+rVV10": -0.27, "optB88-vdW": -0.04, "RPBE": 0.01, "range": "0.28 eV, 196% of their mean size (0.23 eV without RPBE)", "signs": "too near zero to tell"}, "rates": {"about": "By transition-state theory, at kT/h over the highest in free energy of the top and the two sides, with no tunnelling, diffusion or count of equivalent paths. Where two fragments meet, a constant is per site, and is to be multiplied by both coverages. The adsorbate's atoms vibrate harmonically on a rigid slab, with imaginary modes and those under 50 cm⁻¹ raised to that, which understates the entropy of what is loosely bound.", "°C": [200, 300, 400], "forward": {"rev-vdW-DF2_zero_point_change_to_the_top_eV": 0.0, "rev-vdW-DF2_prefactor_over_the_top_at_300_°C_per_s": "1.3e+12", "log10_rate_constant_per_s": {"rev-vdW-DF2": [6.8, 7.7, 8.4], "r²SCAN+rVV10": [7.9, 8.7, 9.2], "optB88-vdW": [4.5, 5.9, 6.8], "RPBE": [3.5, 5.0, 6.1], "range": [4.4, 3.7, 3.1], "range_without_RPBE": [3.4, 2.8, 2.4]}}, "backward": {"rev-vdW-DF2_zero_point_change_to_the_top_eV": 0.03, "rev-vdW-DF2_prefactor_over_the_top_at_300_°C_per_s": "9.6e+11", "log10_rate_constant_per_s": {"rev-vdW-DF2": [3.7, 5.1, 6.1], "r²SCAN+rVV10": [4.6, 5.9, 6.7], "optB88-vdW": [3.6, 5.1, 6.1], "RPBE": [3.2, 4.7, 5.8], "range": [1.4, 1.2, 0.9], "range_without_RPBE": [1.0, 0.8, 0.6]}}}, "in_rev-vdW-DF2": {"apart": {"Al(CH3CH(CH2)CH3)3F*": "H to 1 Ru; F to 1 Al", "Al(CH3CH(CH2)CH3)3*": "Al to 1 Al and 2 Ru; C to 1 Ru; H to 1 Ru", "F*": "F to 2 Al"}, "along_the_path": {"before": {"eV_against_the_top_on_the_structures_mesh": -0.19, "parting_Al1–F41_Å": 1.93, "bonded": "Al to 1 Al and 2 Ru; H to 1 Ru (×2); C to 1 Ru; F to 1 Al"}, "top": {"eV_against_the_top_on_the_structures_mesh": 0.0, "parting_Al1–F41_Å": 2.65, "bonded": "Al to 1 Al and 2 Ru; H to 1 Ru (×2); C to 1 Ru; F to 2 Al and 1 Ru"}, "after": {"eV_against_the_top_on_the_structures_mesh": -0.46, "parting_Al1–F41_Å": 4.38, "bonded": "Al to 1 Al and 2 Ru; C to 1 Ru (×2); H to 1 Ru (×2); F to 1 Al and 1 Ru"}}, "at_the_top": {"bonds_to_the_slab_Å": {"Al1–Ru(s)": [2.54, 2.89], "Al1–Al(s)": [2.79], "H3–Ru(s)": [1.93], "C15–Ru(s)": [2.41], "H21–Ru(s)": [1.99], "F41–Al(s)": [2.05, 2.13], "F41–Ru(s)": [2.33]}, "own_bonds_Å": {"Al1–C2": 2.03, "C2–H3": 1.16, "C2–C5": 1.55, "C5–C7": 1.53, "C5–C11": 1.53, "Al1–C15": 2.24, "Al1–H16": 2.02, "C15–C18": 1.56, "C18–C20": 1.52, "C18–C24": 1.54, "Al1–C28": 2.02, "C28–C31": 1.54, "C31–C33": 1.53, "C31–C37": 1.53}, "bader_charge_e": -0.66, "bader_charges_e": {"Al1": 2.14, "C2": -0.67, "C5": 0.09, "C7": 0.01, "C11": 0.03, "C15": -0.46, "C18": 0.09, "C20": -0.01, "C24": 0.01, "C28": -0.63, "C31": 0.1, "C33": -0.0, "C37": 0.02, "F41": -0.9}, "work_function_eV": {"clean": 4.91, "with_it": 4.29}, "d_band_centre_of_the_bonded_atoms_when_clean_eV": -0.83, "largest_move_of_a_slab_atom_Å": 0.25, "wavenumbers_cm-1": "90i 50 56 67 71 79 84 97 109 113 118 131 145 153 176 183 191 196 216 234 239 241 258 274 276 283 312 341 358 364 375 392 421 427 453 478 492 522 540 581 601 642 781 785 810 870 876 915 916 923 931 936 944 947 989 998 1016 1031 1060 1061 1128 1133 1143 1157 1165 1178 1193 1200 1206 1270 1275 1284 1289 1290 1294 1304 1311 1317 1353 1355 1357 1358 1369 1377 1393 1394 1407 1415 1420 1435 1441 1443 1444 1449 1451 1457 2309 2519 2539 2641 2725 2841 2843 2876 2888 2902 2920 2924 2933 2939 2946 2948 2958 2969 2975 2992 2994 3001 3005 3014 3017 3023 3026", "structure_Å": "Al1 0.00 0.00 2.29; C2 1.98 0.29 2.65; H3 2.72 0.28 1.77; H4 2.32 -0.66 3.13; C5 2.42 1.49 3.51; H6 1.76 2.35 3.31; C7 3.85 1.93 3.20; H8 4.16 2.81 3.79; H9 4.58 1.11 3.37; H10 3.95 2.24 2.13; C11 2.31 1.15 5.00; H12 1.29 0.82 5.26; H13 3.00 0.33 5.26; H14 2.56 2.02 5.63; C15 -0.39 -2.20 2.40; H16 0.39 -1.81 3.10; H17 0.21 -3.06 2.04; C18 -1.51 -2.76 3.33; H19 -1.51 -2.13 4.24; C20 -2.93 -2.72 2.79; H21 -3.04 -3.47 1.94; H22 -3.23 -1.71 2.49; H23 -3.66 -3.10 3.53; C24 -1.14 -4.19 3.77; H25 -1.14 -4.87 2.90; H26 -1.87 -4.58 4.50; H27 -0.14 -4.23 4.22; C28 -1.29 0.56 3.74; H29 -0.75 0.28 4.67; H30 -2.09 -0.19 3.65; C31 -1.98 1.91 4.00; H32 -2.56 1.79 4.94; C33 -3.04 2.24 2.95; H34 -3.78 1.43 2.85; H35 -3.57 3.17 3.18; H36 -2.52 2.41 1.96; C37 -1.03 3.09 4.24; H38 -0.47 3.34 3.32; H39 -0.30 2.85 5.03; H40 -1.58 3.98 4.55; F41 0.16 2.48 1.38; Al(s) -0.73 1.32 -0.06; Ru(s) -0.75 -1.25 0.21; Ru(s) 1.81 0.43 0.08; Ru(s) -3.17 -2.98 0.02; Al(s) 1.70 3.06 0.01; Ru(s) -0.79 4.02 -0.10"}}, "notes": ["Whatever has over nine atoms other than H is in a wider cell than the rest. Each energy is taken against its own cell's clean slab."], "run_times": ["a search for a fragment's poses with the learned potential PET-MAD (153 atoms): 1,490 s on 16 vCPUs (Intel Xeon).", "a search for a step's saddles with the learned potential PET-MAD (153 atoms): 2,899 s on 16 vCPUs (Intel Xeon).", "rev-vdW-DF2 search for a saddle and its ends in our DFT code, with the learned potential PET-MAD choosing the steps, 2 runs (153 atoms): 1,284 to 1,524 s each on 16 vCPUs (AMD EPYC, Intel Xeon).", "rev-vdW-DF2 relaxation of a slab in our DFT code (112 atoms): 59 s on 16 vCPUs (Intel Xeon).", "rev-vdW-DF2 single point on a slab in our DFT code, with a search for lower electronic states, 3 runs (112 to 153 atoms): 43 to 1,091 s each on 16 vCPUs (AMD EPYC, Intel Xeon).", "r²SCAN+rVV10 single point on a slab in our DFT code, with a search for lower electronic states, 2 runs (112 to 153 atoms): 177 to 245 s each on 16 vCPUs (AMD EPYC).", "optB88-vdW single point on a slab in our DFT code, with a search for lower electronic states, 2 runs (112 to 153 atoms): 302 to 358 s each on 16 vCPUs (Intel Xeon).", "RPBE single point on a slab in our DFT code, with a search for lower electronic states, 2 runs (112 to 153 atoms): 69 s each on 16 vCPUs (AMD EPYC).", "searches for saddles and their ends with a learned potential, and not DFT (153 atoms): 28 s on one shared H100.", "rev-vdW-DF2 force constants of an adsorbate by finite differences in our DFT code, 7 runs (153 atoms): 1,171 to 2,413 s each on 16 vCPUs (AMD EPYC, Intel Xeon)."]}